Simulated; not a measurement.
{"formula": "CuHg2InS4", "space_group": "Pmn2_1", "property": "Seebeck coefficient against doping and temperature", "of": {"carriers": "electrons"}, "method": {"name": "Boltzmann equation at a constant relaxation time, on HSE06's bands with spin–orbit coupling, as our own script fitted them to its levels and r²SCAN's", "program": "The DFT code and BoltzTraP2 26.3.1", "known_error": "In our tests on five undoped semimetals at 300 K, it had the wrong sign in two, and missed the measured coefficients by 8 to 79 μV/K, while it gave another, Fe₂VAl, a false gap of about 1 eV. In later tests with the DFT code on ScAs and WSi₂, whose bands overlap by over 1 eV, it had the right signs, and missed their small coefficients by up to 7 μV/K. In our tests on 16 doped crystals with gaps under 1 eV in r²SCAN, it missed 66 measured coefficients by 20 μV/K in the median, and nine in ten by under 70. Our checks add no k-points between the lines that a note describes, so a value can occasionally be off by several times what they show, above all where many bands cross near an edge, as in a supercell."}, "notes": ["Each mass is that of one parabolic band with as many electrons and the same conductivity or Seebeck coefficient. Those are of the electrons alone, and count the undoped crystal's own among them.", "The values without an axis are for grains of all orientations side by side.", "While one sign of carrier conducts, the coefficient depends on how the relaxation time changes with energy, and not on its length. The second set of values has scattering in proportion to the density of states, which in doped crystals missed measurements by more, nearly always falling short, and sometimes had the wrong sign.", "The highest power factor is sought among the dopings of 10¹⁷ to 10²¹ per cm³ that give the coefficient the carriers' own sign, and leave the Fermi level within 0.5 eV of the gap.", "Doping only moves the Fermi level in the static crystal's bands, which is crude at 10²¹ per cm³. Phonon drag and polarons are left out, and whether the crystal can be so doped or so heated isn't calculated.", "The remaining notes are on the crystal's structure and ground state.", "r²SCAN puts Cu's and Ag's filled d levels too high, so such a compound's gap is typically 0.6 to 1.1 eV too narrow, and can close."], "caution": "Some of these results are doubtful; see the notes after them.", "structure": {"cell": {"a": 8.022, "b": 7.059, "c": 6.648}, "sites": [["Cu", "2a", 0, 0.1621, 0], ["Hg", "4b", 0.2488, 0.3318, 0.4942], ["In", "2a", 0, 0.8377, 0.4979], ["S", "2a", 0, 0.1577, 0.6538], ["S", "2a", 0, 0.8601, 0.1239], ["S", "4b", 0.2359, 0.3202, 0.1069]], "relaxed_in": "r²SCAN", "starting_structure": "a calculated one from the Alexandria database"}, "values": {"net_doping_per_cm3": [1e+18, 1e+19, 1e+20, 1e+21], "seebeck_coefficient_microvolt_per_K": {"300 K": [-200, -66, null, null], "600 K": [-291, -125, null, null], "900 K": [-332, -172, null, null]}, "seebeck_coefficient_with_scattering_by_density_of_states_microvolt_per_K": {"300 K": [-151, -30, null, null], "600 K": [-231, null, null, null], "900 K": [-275, -106, null, null]}, "seebeck_coefficient_by_axis_microvolt_per_K": {"a": {"300 K": [null, null, null, null], "600 K": [null, -124, null, null], "900 K": [-330, -171, null, null]}, "b": {"300 K": [-200, -66, null, null], "600 K": [-291, -124, null, null], "900 K": [-331, -172, null, null]}, "c": {"300 K": [-201, -67, null, null], "600 K": [-292, -126, null, null], "900 K": [-334, -174, null, null]}}, "conductivity_over_relaxation_time_1e18_per_ohm_m_s": {"300 K": [0.27, 2.2, null, null], "600 K": [0.24, 2.1, null, null], "900 K": [0.23, 1.9, null, null]}, "conductivity_over_relaxation_time_by_axis_1e18_per_ohm_m_s": {"a": {"300 K": [null, 2.1, null, null], "600 K": [null, 2.0, null, null], "900 K": [0.22, 1.8, null, null]}, "b": {"300 K": [0.26, 2.1, null, null], "600 K": [0.23, 2.0, null, null], "900 K": [0.22, 1.8, null, null]}, "c": {"300 K": [0.29, 2.4, null, null], "600 K": [0.26, 2.3, null, null], "900 K": [0.25, 2.1, null, null]}}, "undoped_seebeck_coefficient_microvolt_per_K": {"600 K": -504, "900 K": -329}, "undoped_seebeck_coefficient_with_scattering_by_density_of_states_microvolt_per_K": {"600 K": -583, "900 K": -372}, "undoped_seebeck_coefficient_by_axis_microvolt_per_K": {"a": {"600 K": null, "900 K": -324}, "b": {"600 K": -497, "900 K": -325}, "c": {"600 K": -519, "900 K": -337}}, "undoped_conductivity_over_relaxation_time_1e18_per_ohm_m_s": {"600 K": 0.004, "900 K": 0.079}, "undoped_conductivity_over_relaxation_time_by_axis_1e18_per_ohm_m_s": {"a": {"600 K": null, "900 K": 0.075}, "b": {"600 K": 0.0039, "900 K": 0.076}, "c": {"600 K": 0.0043, "900 K": 0.086}}, "undoped_carriers_of_each_sign_per_cm3": {"600 K": 1.5e+16, "900 K": 3.4e+17}, "fermi_level_above_the_conduction_band_bottom_eV": {"300 K": [0.02, 0.15, null, null], "600 K": [-0.04, 0.13, null, null], "900 K": [-0.11, 0.1, null, null]}, "conductivity_mass_in_electron_masses": {"300 K": [0.11, 0.13, null, null], "600 K": [0.12, 0.14, null, null], "900 K": [0.13, 0.15, null, null]}, "seebeck_mass_in_electron_masses": {"300 K": [0.096, 0.11, null, null], "600 K": [0.1, 0.11, null, null], "900 K": [0.11, 0.12, null, null]}, "highest_power_factor_over_relaxation_time_1e10_W_per_m_K2_s": {"300 K": 1.2, "600 K": 3.2, "900 K": 5.9}, "doping_at_that_power_factor_per_cm3": {"300 K": 3e+18, "600 K": 8e+18, "900 K": 2e+19}, "seebeck_coefficient_at_that_power_factor_microvolt_per_K": {"300 K": -134, "600 K": -136, "900 K": -128}, "gap_of_these_bands_eV": 0.73}, "ground_state": {"method": "r²SCAN", "program": "dft", "energy_above_hull_meV_per_atom": 15, "magnetic_order": "none"}, "notes_on_the_results": {"notes": ["The bands are r²SCAN's, corrected by a fit to HSE06's own levels at 48 k-points. Near the edges the fit misses a point that is left out of it by about 12 meV, on average.", "The bands have a gap of 0.73 eV, against a gap of 0.01 eV in r²SCAN with spin–orbit coupling. HSE06 was made self-consistent on a thin k-mesh, which can widen a narrow gap by about 0.05 eV.", "Within 0.3 eV of their bottom, the conduction bands have minima at Γ (one valley).", "The sums count the calculated bands' states within 1.2 eV of the band edges, with BoltzTraP2's limit on the Fermi function's argument (fd._FD_XMAX) set to 60. For the second set, our script finds the mean squared velocity at each energy in bins of 0.005 meV, on up to eight randomly shifted k-meshes.", "BoltzTraP2 interpolated the bands from 484 k-points that symmetry leaves distinct, and misses further points near the edges by about 2 meV. The crystal's lattice planes lie up to 8.0 Å apart, so each k-point near a band edge was put on a line of 12 across the zone, at right angles to those planes. As a check, the sums were repeated with lines of half as many, and with a Fourier series that is smoother from one line to the next, each time with other random shifts. That changes the given tables of Seebeck coefficients and conductivities by 5% or less, with a coefficient's size taken as at least 86 μV/K and at most 500. Any that it changes by over 5%, or doesn't give, is null, as is an axis's coefficient wherever its conductivity is. So is any mass or power factor that rests on one, or itself changes by over 10%, or whose best doping isn't settled.", "If the real crystal has a gap, even HSE06 may leave it too narrow or closed, since the structure was relaxed without one, which can move the bonds that set it.", "The undoped crystal's own electrons and holes change the coefficient by 10 μV/K or more up to 10¹⁸ per cm³ at 900 K, and the second set's often at heavier doping and lower temperature too. Those values hang on the gap, and on giving electrons and holes the same relaxation time.", "The undoped values hang on the gap, and the coefficient above all on the assumption that electrons and holes have the same relaxation time. At 600 K they hold only for a perfect crystal, since a real one's defects can outnumber so few carriers. At 300 K so few carriers cross the gap that they aren't given.", "A Seebeck coefficient is also null where the Fermi level would lie over 0.5 eV beyond the gap, which wasn't calculated."]}, "run_times": {"this_property": ["r²SCAN+SOC single point with band energies, 13 runs (16 atoms, 150 k-points): from 61 s (bands at 6 k-points) to 5.8 min (bands at 73 k-points) on 16 vCPUs, summing to 32 min.", "Gaussian-process model of a hybrid's correction to the bands, 4 runs: 1 to 2 s each on 4 vCPUs, summing to 6 s.", "HSE06+SOC single point with band energies, 6 runs (16 atoms, 12 k-points, light settings): from 1.7 min (bands at 6 k-points) to 4.0 min (bands at 9 k-points) on 32 vCPUs (AMD EPYC), summing to 17 min.", "BoltzTraP2, band interpolation and Boltzmann transport, 3 runs (16 atoms, 16 bands): from 20 s (484 irreducible k-points) to 32 s (363 irreducible k-points) on 4 vCPUs (AMD EPYC), summing to 83 s.", "BoltzTraP2, band interpolation and search for valleys (16 atoms, 16 bands, 129 irreducible k-points): 9 s on 4 vCPUs (AMD EPYC).", "Together these used 18 vCPU-hours."]}}